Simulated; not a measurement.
{"formula": "Mg2Sn3O8", "space_group": "P6_3mc", "property": "Bader charges", "method": {"name": "r²SCAN, with Bader's analysis of the density", "program": "our DFT code", "known_error": "In our tests on over 100 crystals, our DFT code's and VASP's mean charges of an element differed by 0.01 e in the median, and by about 0.3 e at most, in perchlorates, where our DFT code's match a calculation with all the electrons."}, "notes": ["Sites are numbered by element in the order of the structure's list, and are given only where an element's atoms differ by 0.05 e or more.", "A Bader charge is not an oxidation state: in a salt it's usually smaller, and in an alloy it also counts how the atoms share the space.", "Our own script averages the atoms' charges, and gives any maximum of the density on a bond between two like atoms of a non-metal or metalloid to those atoms.", "The values leave out spin–orbit coupling.", "The remaining notes are on the crystal's structure and ground state.", "The gap in r²SCAN is typically 20 to 30% too narrow, by our tests."], "caution": "The crystal's structure or ground state is in some doubt; see the notes after the results.", "structure": {"cell": {"a": 6.245, "c": 9.33}, "sites": [["Mg", "2b", "1/3", "2/3", 0], ["Mg", "2b", "1/3", "2/3", 0.3733], ["Sn", "6c", 0.1644, 0.8356, 0.6597], ["O", "2a", 0, 0, 0.0455], ["O", "2b", "1/3", "2/3", 0.7798], ["O", "6c", 0.1692, 0.8308, 0.2618], ["O", "6c", 0.4817, 0.5183, 0.5326]], "relaxed_in": "r²SCAN", "starting_structure": "a calculated one from the Materials Project"}, "values": {"mean_charges_e": {"Mg": 1.77, "Sn": 2.53, "O": -1.39}, "charges_of_unlike_sites_e": {"O1": -1.29, "O2": -1.39, "O3": -1.37, "O4": -1.44}, "mean_basin_volumes_Å3": {"Mg": 5.1, "Sn": 10.1, "O": 14.6}}, "ground_state": {"method": "r²SCAN", "program": "our DFT code", "energy_above_hull_meV_per_atom": 67, "magnetic_order": "none"}, "notes_on_the_results": {"notes": ["The remaining notes are on the crystal's structure and ground state.", "Learned potentials relaxed some other structures of this formula and put them higher, and DFT didn't calculate them, so one may still be lower."]}, "run_times": {"this_property": ["Our DFT code, r²SCAN single point with Bader charges (26 atoms, 144 k-points): 31 s on 4 vCPUs (AMD EPYC)."]}}